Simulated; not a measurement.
{"formula": "RbErS2", "space_group": "R-3m", "property": "effective masses", "method": {"name": "r²SCAN+rVV10 without spin–orbit coupling or phonons, as the bare bands' conductivity masses, averaged over each edge's carriers at 300 K", "program": "Our DFT code and BoltzTraP2 26.3.1", "known_error": "We have no test with 4f electrons in the core, and in our tests against HSE06 with spin–orbit coupling, r²SCAN's mean masses were 8% off for the electrons of 12 semiconductors and 13% off for the holes of nine, which were mostly too light."}, "notes": ["A carrier's mass is the harmonic mean over directions.", "The distance to the next band is the least at one k-point, among the states within 0.1 eV of the edge.", "Real 4f levels, which are left out, can lie within the gap, and then take the place of a band edge.", "Spin–orbit coupling splits a degenerate valence top, and can make the holes' density-of-states mass lighter.", "Coordinates of k are in the reciprocal axes of the conventional cell.", "The remaining notes are on the crystal's structure and ground state.", "Er is calculated as trivalent, with its 4f electrons held in the core, so their moment and levels are left out. Its PAW file is pslibrary's, regenerated with an added f projector that was set by agreement with VASP.", "The gap in r²SCAN+rVV10 is usually too narrow, but the 4f levels that are left out, above all Pr's and Tb's, can really lie inside a wide gap, and make the real one narrower still."], "values": {"electron_mass_mₑ": 0.52, "electron_masses_by_direction_mₑ": {"in the ab plane": 0.47, "along c": 0.65}, "electron_density_of_states_mass_mₑ": 1.3, "effective_density_of_conduction_states_at_300_K_per_cm3": 3.7e+19, "conduction_bottom_at": "zone-boundary point k = (0, 0.5, 1)", "distance_to_the_next_conduction_band_eV": 2.6, "hole_mass_mₑ": 0.85, "hole_masses_by_direction_mₑ": {"in the ab plane": 0.6, "along c": 4.5}, "hole_density_of_states_mass_mₑ": 1.7, "effective_density_of_valence_states_at_300_K_per_cm3": 5.8e+19, "valence_top_at": "Γ", "distance_to_the_next_valence_band_eV": 0.0}, "structure": {"cell": {"a": 3.998, "c": 22.811}, "sites": [["Rb", "3a", 0, 0, 0], ["Er", "3b", 0, 0, 0.5], ["S", "6c", 0, 0, 0.2307]], "relaxed_in": "r²SCAN+rVV10", "starting_structure": "a measured one from the Crystallography Open Database"}, "ground_state": {"method": "r²SCAN+rVV10", "program": "our DFT code", "energy_above_hull_meV_per_atom": 0, "magnetic_order_without_4f_moments": "none"}, "notes_on_the_results": {"notes": ["Two bands meet at the valence top."]}, "run_times": {"this_property": ["Our DFT code, r²SCAN+rVV10 single point with band energies, 6 runs (4 atoms, 100 k-points): from 7 s (bands at 66 k-points) to 11 s (bands at 280 k-points) on 4 vCPUs (AMD EPYC), summing to 57 s.", "BoltzTraP2, band interpolation and Boltzmann transport (4 atoms, 4 bands, 759 irreducible k-points): 40 s on 4 vCPUs (AMD EPYC).", "Together these used 6.5 vCPU-minutes."]}}